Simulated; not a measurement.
{"material": "amorphous Ta₀.₆Ho₀.₄O₂.₁ on 4H-SiC", "family": "amorphous insulators on GaN and silicon carbide", "design": {"channel": "4H-SiC", "host": "Ta", "guest": "Ho", "share": 0.4, "nitrogen": 0}, "what": "one cell of amorphous Ta₀.₆Ho₀.₄O₂.₁", "formula": "Ho12Ta18O63", "method": "Quenched from the melt with the learned potential PET-MAD, which also gave the vibrations, and relaxed with its cell in r²SCAN (our DFT code). The gap with vibrations is from one snapshot, so its difference from the gap at rest is noisy. A gap is at Γ. It passes over one filled level for every 20 anions, and up to as many empty ones that are spread over fewer than ten atoms. The optical permittivity is from r²SCAN in VASP.", "check_against_measurements": {"summary": "Barriers for holes were compared with 18 photoemission values from three groups, mostly of simple oxides on GaN. A change of insulator within one group's values was 0.63 eV off, against 1.03 eV for predicting no change, but among the metal oxides alone it was hardly better than predicting no change. Barriers for electrons failed the same check (1.6 eV off, no better than no change), and oxynitrides, the interface's own dipole and the other properties are unchecked.", "properties": {"barrier for holes": {"bar": "missed, with an error in a change of 0.63 eV, where 0.5 was allowed and predicting no change gives 1.03", "least_change_taken_as_resolved": "0.65 eV"}}, "failed": {"barrier for electrons": "an error in a change of 1.63 eV, against a bar of 0.50 and 1.60 for predicting no change"}}, "known_limit": "Against 12 measured cases on GaN and SiC, ten of this method's conduction edges were within about 0.8 eV, as often high as low. MgO's was about 3 eV too low, and that of an oxide of Al and Ti 1.5 eV too high. So a change in the barrier for electrons between insulators was no better than predicting none. Where our DFT code holds a lanthanide's 4f shell in the core, it uses pslibrary's PAW files with an added f projector. That projector was set by agreement with VASP, so a repeat in VASP isn't wholly independent.", "caveats": ["The learned potential treated Ho as Y. DFT has Ho with its 4f shell in the core, so the edges leave out any 4f levels.", "By our own rule, a cell is partly crystallised if its cations' strongest Bragg peak is over half a perfect crystal's. Glassy ones have 0.15 to 0.4 of it, and some lie between.", "The hybrid's gaps of these glasses can miss those of real films by about 2 eV either way. Silica's is 9.9 eV against a measured 8.9 (Afanas'ev and Stesmans, 2000), and MgO's barriers on GaN are 2.3 eV for holes and 0.1 for electrons, against a measured 1.2 and 2.8 (Supardan and colleagues, 2019)."], "quench_ps": 13.8, "partly_crystallised": false, "density_g_cm3": 7.806, "optical_permittivity_zz": 3.906, "gap_ev": {"r2scan": 4.394, "hse06": 5.487, "dielectric_dependent_pbe0": 6.314, "dielectric_dependent_pbe0_with_vibrations": 5.91}, "cations": {"Ho": {"anions_around": 7.083, "median_bond_angstrom": 2.32}, "Ta": {"anions_around": 5.667, "median_bond_angstrom": 1.964}}, "largest_force_left_ev_angstrom": 0.052, "structure_from_learned_potential": {"lattice_angstrom": [[11.076, 0.0, 0.0], [0.0, 11.076, 0.0], [0.0, 0.0, 11.076]], "sites_fractional": [["Ta", 0.0934, 0.691, 0.9929], ["Ho", 0.0239, 0.0031, 0.0659], ["O", 0.7469, 0.7033, 0.3928], ["Ho", 0.7523, 0.056, 0.5552], ["O", 0.6718, 0.964, 0.3778], ["O", 0.1445, 0.75, 0.8333], ["O", 0.0494, 0.3525, 0.099], ["Ta", 0.997, 0.4629, 0.6931], ["O", 0.493, 0.0507, 0.635], ["O", 0.5253, 0.015, 0.9903], ["O", 0.8604, 0.9012, 0.1611], ["O", 0.9558, 0.6177, 0.6524], ["Ho", 0.7708, 0.6995, 0.067], ["O", 0.7128, 0.3101, 0.8417], ["O", 0.1839, 0.5415, 0.3917], ["O", 0.6166, 0.4669, 0.5218], ["O", 0.6344, 0.8072, 0.1639], ["O", 0.4378, 0.2427, 0.4446], ["O", 0.069, 0.7929, 0.4618], ["O", 0.2003, 0.5817, 0.0492], ["Ho", 0.2386, 0.3612, 0.4641], ["O", 0.3105, 0.7155, 0.5417], ["Ta", 0.4918, 0.8775, 0.0831], ["O", 0.9405, 0.6264, 0.0038], ["Ta", 0.5992, 0.4382, 0.1059], ["O", 0.1615, 0.0138, 0.9013], ["Ta", 0.9197, 0.3281, 0.9985], ["O", 0.9456, 0.1223, 0.2162], ["O", 0.1603, 0.4601, 0.7587], ["O", 0.1569, 0.1783, 0.4217], ["Ho", 0.383, 0.8898, 0.6169], ["Ta", 0.3214, 0.3969, 0.7631], ["Ta", 0.2038, 0.7025, 0.414], ["Ta", 0.5983, 0.8021, 0.3549], ["O", 0.3023, 0.2469, 0.6598], ["O", 0.8383, 0.3861, 0.6351], ["Ta", 0.6789, 0.5214, 0.3676], ["O", 0.7712, 0.3515, 0.0716], ["O", 0.2363, 0.327, 0.2621], ["Ta", 0.1106, 0.2074, 0.2566], ["Ta", 0.8176, 0.0206, 0.2695], ["Ta", 0.2968, 0.9594, 0.2768], ["O", 0.2996, 0.9631, 0.4445], ["O", 0.132, 0.012, 0.2702], ["O", 0.5471, 0.2692, 0.0766], ["Ho", 0.4849, 0.6113, 0.5692], ["O", 0.3248, 0.9212, 0.0877], ["O", 0.0935, 0.8196, 0.0911], ["O", 0.3083, 0.3013, 0.9129], ["O", 0.9916, 0.3127, 0.3322], ["O", 0.6262, 0.5492, 0.7345], ["Ta", 0.5331, 0.642, 0.8569], ["Ta", 0.4671, 0.2114, 0.6053], ["O", 0.0507, 0.3778, 0.5554], ["O", 0.9427, 0.8955, 0.9004], ["O", 0.6922, 0.0919, 0.1718], ["O", 0.4047, 0.5312, 0.8447], ["O", 0.9458, 0.4119, 0.8519], ["O", 0.9301, 0.1574, 0.5596], ["Ho", 0.6866, 0.1574, 0.9778], ["O", 0.4693, 0.746, 0.9827], ["Ta", 0.6737, 0.3816, 0.6998], ["Ta", 0.0947, 0.906, 0.7906], ["O", 0.7086, 0.5594, 0.194], ["O", 0.6386, 0.5578, 0.9776], ["O", 0.7701, 0.1928, 0.3926], ["O", 0.7062, 0.775, 0.8842], ["O", 0.6477, 0.2318, 0.6021], ["O", 0.9579, 0.9109, 0.6769], ["O", 0.498, 0.334, 0.7343], ["O", 0.6028, 0.3861, 0.2819], ["O", 0.4418, 0.4834, 0.1147], ["Ta", 0.8921, 0.2996, 0.4646], ["Ho", 0.8859, 0.7624, 0.5243], ["Ho", 0.5527, 0.1935, 0.2744], ["O", 0.7347, 0.0367, 0.8048], ["O", 0.381, 0.103, 0.2194], ["O", 0.2572, 0.7812, 0.2774], ["O", 0.1934, 0.9521, 0.6613], ["O", 0.1673, 0.1567, 0.0955], ["O", 0.9021, 0.1631, 0.9739], ["O", 0.5321, 0.6318, 0.367], ["Ho", 0.0804, 0.0099, 0.4938], ["Ho", 0.2601, 0.4059, 0.0837], ["O", 0.4794, 0.7445, 0.732], ["Ho", 0.3257, 0.108, 0.0006], ["O", 0.464, 0.8807, 0.2656], ["Ta", 0.7987, 0.8868, 0.7938], ["O", 0.5278, 0.8168, 0.5037], ["O", 0.7457, 0.855, 0.6342], ["O", 0.8921, 0.9586, 0.4245], ["O", 0.3496, 0.4684, 0.6004], ["O", 0.8293, 0.461, 0.4134]]}, "structure_after_r2scan": {"lattice_angstrom": [[11.037, -0.29, -0.133], [-0.29, 10.742, 0.185], [-0.133, 0.185, 11.216]], "sites_fractional": [["Ta", 0.0771, 0.6803, 0.0041], ["Ho", 0.0217, 0.0142, 0.0632], ["O", 0.7411, 0.7066, 0.3936], ["Ho", 0.7334, 0.0546, 0.5425], ["O", 0.6604, 0.9712, 0.365], ["O", 0.1293, 0.7456, 0.8481], ["O", 0.0411, 0.3624, 0.1066], ["Ta", 0.0121, 0.4644, 0.6928], ["O", 0.51, 0.0453, 0.6096], ["O", 0.5204, 0.0136, 0.9908], ["O", 0.8552, 0.9033, 0.1601], ["O", 0.9707, 0.622, 0.6486], ["Ho", 0.7755, 0.7129, 0.0742], ["O", 0.7319, 0.3261, 0.8482], ["O", 0.1532, 0.5444, 0.4136], ["O", 0.6268, 0.4724, 0.5273], ["O", 0.6242, 0.806, 0.159], ["O", 0.4481, 0.2377, 0.4353], ["O", 0.0603, 0.8007, 0.4731], ["O", 0.197, 0.5854, 0.0591], ["Ho", 0.2291, 0.3641, 0.4634], ["O", 0.31, 0.7032, 0.5488], ["Ta", 0.4787, 0.8659, 0.0764], ["O", 0.9244, 0.5963, 0.0173], ["Ta", 0.596, 0.4388, 0.108], ["O", 0.1636, 0.023, 0.9093], ["Ta", 0.9121, 0.3516, 0.0018], ["O", 0.9482, 0.1294, 0.2152], ["O", 0.182, 0.4566, 0.7444], ["O", 0.1629, 0.1657, 0.4185], ["Ho", 0.3821, 0.8856, 0.612], ["Ta", 0.3344, 0.3832, 0.758], ["Ta", 0.191, 0.7079, 0.4283], ["Ta", 0.5863, 0.7959, 0.3475], ["O", 0.3156, 0.2272, 0.661], ["O", 0.8495, 0.3877, 0.6362], ["Ta", 0.6798, 0.5196, 0.3691], ["O", 0.7612, 0.3546, 0.0755], ["O", 0.2373, 0.3426, 0.2665], ["Ta", 0.1139, 0.2095, 0.2571], ["Ta", 0.8169, 0.0226, 0.2681], ["Ta", 0.2854, 0.9434, 0.271], ["O", 0.2836, 0.9364, 0.4387], ["O", 0.1325, 0.0127, 0.2469], ["O", 0.5369, 0.2619, 0.076], ["Ho", 0.4899, 0.61, 0.5706], ["O", 0.3139, 0.9141, 0.0842], ["O", 0.0661, 0.814, 0.0931], ["O", 0.3153, 0.3009, 0.9114], ["O", 0.005, 0.3136, 0.345], ["O", 0.6456, 0.5612, 0.7329], ["Ta", 0.5493, 0.6507, 0.8497], ["Ta", 0.4771, 0.2121, 0.5943], ["O", 0.0554, 0.3644, 0.5632], ["O", 0.9409, 0.905, 0.9027], ["O", 0.697, 0.0955, 0.1659], ["O", 0.4228, 0.5282, 0.8226], ["O", 0.9698, 0.423, 0.8522], ["O", 0.9214, 0.1491, 0.5615], ["Ho", 0.685, 0.1645, 0.9796], ["O", 0.462, 0.7409, 0.9676], ["Ta", 0.6863, 0.3894, 0.7016], ["Ta", 0.0988, 0.9097, 0.8001], ["O", 0.706, 0.568, 0.197], ["O", 0.6389, 0.5629, 0.9815], ["O", 0.7728, 0.1921, 0.386], ["O", 0.7086, 0.778, 0.8854], ["O", 0.6591, 0.2377, 0.6006], ["O", 0.9625, 0.9167, 0.6837], ["O", 0.5137, 0.3292, 0.732], ["O", 0.6027, 0.3809, 0.2826], ["O", 0.4389, 0.4808, 0.1104], ["Ta", 0.8977, 0.3017, 0.4681], ["Ho", 0.877, 0.7616, 0.5304], ["Ho", 0.5589, 0.1805, 0.2742], ["O", 0.7322, 0.0455, 0.8113], ["O", 0.3827, 0.0932, 0.22], ["O", 0.2327, 0.7647, 0.2753], ["O", 0.2002, 0.9484, 0.6707], ["O", 0.1773, 0.1831, 0.096], ["O", 0.8987, 0.1796, 0.9819], ["O", 0.5254, 0.6209, 0.3667], ["Ho", 0.0693, 0.0096, 0.5121], ["Ho", 0.2542, 0.4031, 0.0803], ["O", 0.4921, 0.7546, 0.7237], ["Ho", 0.3386, 0.1173, 0.0164], ["O", 0.4491, 0.8612, 0.2581], ["Ta", 0.8003, 0.8997, 0.793], ["O", 0.5218, 0.816, 0.4941], ["O", 0.7466, 0.8618, 0.6349], ["O", 0.8843, 0.955, 0.4246], ["O", 0.3647, 0.4508, 0.5858], ["O", 0.8328, 0.4629, 0.411]]}, "run_times": ["r²SCAN and HSE06 on the channel's crystal in our DFT code (8 atoms): 8 s on 16 vCPUs (Intel Xeon).", "melt, quench and vibrations of the glass with PET-MAD, 6 runs (93 atoms): 1,452 to 2,060 s each on 4 vCPUs (AMD EPYC).", "r²SCAN relaxation of the glass in our DFT code, 6 runs (93 atoms): 147 to 816 s each on 16 vCPUs (AMD EPYC, Intel Xeon).", "levels of the glass in our DFT code, once with HSE06 and twice with dielectric-dependent PBE0, 6 runs (93 atoms): 201 to 364 s each on 16 vCPUs (AMD EPYC, Intel Xeon).", "melt and quench of the insulator on the channel with PET-MAD, 10 runs (273 atoms): 1,102 to 1,738 s each on 16 vCPUs (AMD EPYC).", "r²SCAN relaxation of the stack in our DFT code, 10 runs (369 atoms): 293 to 980 s each on 16 vCPUs (Intel Xeon)."]}